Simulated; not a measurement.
{"formula": "HfO2", "space_group": "P2_1/c", "property": "relaxed structure and ground state", "method": {"name": "AM05", "program": "VASP 6.6.1", "in_general": "The crystal is relaxed with density functional theory in VASP, a plane-wave PAW code, using AM05, a GGA functional, with spin. DFT starts from a learned potential's guess (PET-MAD or PET-OMat) where that lies near the starting structure, and from the starting structure too where the guess goes far. A few collinear magnetic orders are tried wherever a moment survives, and the relaxation keeps the starting symmetry unless such an order lowers it. All this is at 0 K, for perfectly ordered crystals, without zero-point energy, spin–orbit coupling, a Hubbard U or long-range dispersion forces. VASP gives the energies, forces and stresses, and our own optimiser moves the atoms and the cell, with the stress corrected for the finite cutoff."}, "values": {"volume_Å3_per_atom": 11.43, "density_g_per_cm3": 10.19, "band_gap_eV": 3.97, "least_direct_gap_eV": 4.05, "magnetic_order": "none"}, "structure": {"cell": {"a": 5.099, "b": 5.178, "c": 5.271, "beta": 99.76}, "sites": [["Hf", "4e", 0.2227, 0.0436, 0.2921], ["O", "4e", 0.0521, 0.7417, 0.5201], ["O", "4e", 0.4291, 0.1627, 0.6589]], "relaxed_in": "AM05", "starting_structure": "a measured one from the Crystallography Open Database", "before_relaxation": {"space_group": "P2_1/c", "cell": {"a": 5.118, "b": 5.186, "c": 5.284, "beta": 99.35}, "sites": [["Hf", "4e", 0.2245, 0.0397, 0.292], ["O", "4e", 0.0513, 0.7419, 0.5199], ["O", "4e", 0.4258, 0.1684, 0.6533]]}}, "measured": ["Measured at an unlisted temperature: a = 5.118 Å, b = 5.186 Å, c = 5.284 Å and β = 99.35° (Journal of Solid State Chemistry 179, 512, 2006; COD 1528988). The relaxed volume is 0.9% smaller. In the measured cell, the relaxed fractional coordinates put every atom within 0.05 Å of its measured place."], "notes_on_the_results": {"notes": ["Relaxed HfO₂: space group P2_1/c, 12 atoms in the primitive cell, 11.43 Å³ per atom, 10.19 g/cm³", "Neighbours: Hf has 7 O at 2.04 to 2.24 Å. O1 has 4 Hf at 2.14 to 2.24 Å. O2 has 3 Hf (1 at 2.04, 1 at 2.05 and 1 at 2.13 Å). The shortest Hf–Hf distance is 3.30 Å.", "Elemental O couldn't be calculated in AM05, so there is no formation energy.", "Magnetism: no moments survive from a start with parallel spins.", "Band gap (AM05): 3.97 eV, indirect, from Γ to the zone-boundary point k = (0.5, 0, 0). The least direct gap is 4.05 eV, at a point near k = (0.47, 0, 0.09). Here k is in the reciprocal axes of the conventional cell."]}, "run_times": {"this_calculation": ["VASP, AM05 single point, 2 runs (12 atoms): 43 s (36 k-points, spin-polarised, light settings) and 66 s (144 k-points) on 16 vCPUs.", "The learned potential PET-OMat, finite-difference Hessian to precondition DFT's relaxation (12 atoms): 10 s on 4 vCPUs (AMD EPYC).", "VASP, AM05 relaxation (12 atoms, 36 k-points, 3 steps): 79 s on 16 vCPUs (AMD EPYC).", "VASP, AM05 single point with band energies (12 atoms, 72 k-points, bands at 196 k-points): 3.4 min on 16 vCPUs (Intel Xeon).", "Together these used 1.7 vCPU-hours."]}}